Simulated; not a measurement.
{"material": "α-FeSi₂ on AlGaSb₂(001)", "family": "semiconductors under one contact", "design": {"semiconductor": "AlGaSb2", "face": "(001)", "contact": "alpha-FeSi2"}, "name": "α-FeSi₂ on AlGaSb₂(001)", "semiconductor": "AlGaSb2", "semiconductor_face": "(001)", "contact": "alpha-FeSi2", "contact_structure": "tetragonal", "contact_space_group": "P4/mmm", "spin": "none, so any magnetic order is left out", "terminating_element": null, "segregated_element": null, "method": "Periodic cells of alternating semiconductor and contact, each with two interfaces and its own orientation of the contact, which takes the strain. The learned potential PET-MAD chose each cell's endings and arrangement. Our DFT code then relaxed all but the semiconductor's middle in r²SCAN (PAW, 480 eV). A barrier joins r²SCAN's Fermi level to the bulk's HSE06 band edges through the electrostatic potential in that middle, with spin–orbit coupling in the valence edge. It and the interface energy are means of the cell's two interfaces. The interface energy is against the bulk semiconductor and the strained contact, whose strain energy is the learned potential's, at the chemical potentials given, which are in the middle of any range that is left free, and against the pure element for any added atoms. That with no reservoir has each cell at the potentials that favour it least, of those that the two crystals allow with the difference between the two mixed elements held as given. A relaxation has settled once its forces are under 0.12 eV/Å and the next step promises under 0.03 eV, or once they are under 0.35 eV/Å and two steps have gained under 0.03 eV.", "check_against_measurements": {"summary": "The calculated electron barriers were compared with 84 published values, for cleanly laid metals and a few silicides on 16 semiconductors, and their difference between two semiconductors under one contact was 0.42 eV off (root mean square), or 0.38 eV without two partly finished cases. Diamond, SiC, GaN and ZnO were then set aside, as their barriers had been 0.6 to 1.2 eV off in separate checks of changing the contact, and on the other eleven it was 0.30 eV off, against 0.58 eV for predicting none, with barriers that were 0.16 eV too low on average, and nearly 0.4 eV on ZnS, ZnTe and CdTe. The difference between two contacts on one III–V crystal was worse than predicting none, and so was that between two nitrides or other such compounds on Si or Ge. On Ge, counting a later comparison, six of the seven contacts that were calculated under 0.35 eV measure 0.49 to 0.60. The ordered alloys, InAs, GaSb, AlSb, AlP, BP, BAs, BeTe, CdSe, the polar faces of CdS, compound contacts on any of these but Si and Ge, hole barriers, interface energies and the effect of changing the face are unchecked.", "properties": {"electron barrier": {"bar": "missed, with an error in a change of 0.42 eV, against a bar of 0.40 and 1.50 for predicting no change, once two partly finished cases are counted", "least_change_taken_as_resolved": "0.45 eV"}}, "failed": {"a barrier's change between two contacts on one III–V crystal": "an error in a change of 0.22 eV, against a bar of 0.40 and 0.17 for predicting no change", "a barrier's change between two nitrides or other such compounds on Si or Ge": "an error in a change of 0.36 eV, against a bar of 0.40 and 0.26 for predicting no change"}}, "notes": ["every interface is clean and at 0 K; the search lets the outer 3 to 4 Å of each crystal mix, which for a reactive metal can take up most or all of the contact, as that may be only 11 Å thick", "the search is short and can miss the lowest arrangement, and the barriers have no image lowering or band bending", "the k-mesh is shifted to leave out the zone's centre, so states at a band's very edge aren't sampled; a negative barrier means that the Fermi level lies in the band, and its size is rough", "VASP supplied the band edges' small steps from the k-mesh to the true extrema, and the spin–orbit shift", "the two mixed elements' chemical potentials differ as the energies of formation of AlSb and GaSb do, or as nearly as the contact allows", "AlGaSb₂ is an ordered crystal, which stands for the alloy with equal parts", "a parent compound's calculated gap is 0.2 to 0.4 eV too narrow, so this crystal's is probably narrower than the real alloy's"], "caution": "Some of these results are doubtful; see the notes after them.", "electron_barrier_eV": 0.45, "hole_barrier_eV": 0.4, "hse06_band_gap_eV": 0.85, "interface_energy_J_per_m2": 1.47, "interface_energy_with_no_reservoir_J_per_m2": 1.78, "values_are": "means over the cells", "cells_without_a_result": 0, "barrier_standard_error_eV": 0.11, "barrier_standard_error_is": "from the difference between a cell's two interfaces", "chemical_potentials_against_the_elements_eV": {"Al": -0.3, "Ga": -0.23, "Sb": -0.23, "Fe": -0.32, "Si": -0.16}, "cells": [{"contact_face": "(001)", "contact_strains_percent": [0.7, 0.7], "area_angstrom2": 95.0, "formula": "Al27Fe39Ga22Sb45Si59", "electron_barrier_eV": 0.37, "hole_barrier_eV": 0.48, "interface_energy_J_per_m2": 1.52, "rough_electron_barriers_at_the_semiconductors_upper_and_lower_faces_from_the_field_in_its_middle_eV": [0.25, 0.48], "k_mesh": [4, 4, 1], "largest_force_eV_per_angstrom": 0.106, "relaxation_settled": true, "thickest_mixed_layer_angstrom": 0.1, "contact_atoms": 98, "contact_atoms_over_3.6_angstrom_from_the_semiconductors": 49, "structure_from_the_learned_potential": {"lattice_angstrom": [[4.358, 8.716, 0.0], [-8.716, 4.358, 0.0], [-5.942, -2.009, 40.065]], "species": ["Si", "Si", "Si", "Si", "Si", "Si", "Si", "Si", "Si", "Si", "Si", "Si", "Si", "Fe", "Fe", "Fe", "Fe", "Fe", "Fe", "Fe", "Fe", "Fe", "Fe", "Fe", "Fe", "Fe", "Al", "Al", "Ga", "Al", "Sb", "Sb", "Al", "Sb", "Sb", "Sb", "Al", "Al", "Sb", "Sb", "Sb", "Sb", "Sb", "Ga", "Ga", "Ga", "Ga", "Ga", "Sb", "Sb", "Sb", "Sb", "Sb", "Al", "Al", "Al", "Al", "Al", "Sb", "Sb", "Sb", "Sb", "Sb", "Ga", "Ga", "Ga", "Ga", "Ga", "Sb", "Sb", "Sb", "Sb", "Sb", "Al", "Al", "Al", "Al", "Al", "Sb", "Sb", "Sb", "Sb", "Sb", "Ga", "Ga", "Ga", "Ga", "Ga", "Sb", "Sb", "Sb", "Sb", "Sb", "Al", "Al", "Al", "Al", "Al", "Sb", "Sb", "Sb", "Sb", "Sb", "Ga", "Ga", "Ga", "Ga", "Ga", "Sb", "Sb", "Sb", "Sb", "Sb", "Al", "Ga", "Al", "Al", "Al", "Al", "Si", "Si", "Al", "Si", "Si", "Si", "Si", "Si", "Fe", "Fe", "Fe", "Fe", "Fe", "Fe", "Fe", "Fe", "Fe", "Fe", "Fe", "Fe", "Fe", "Si", "Si", "Si", "Si", "Si", "Si", "Si", "Si", "Si", "Si", "Si", "Si", "Si", "Si", "Si", "Si", "Si", "Si", "Si", "Si", "Si", "Si", "Si", "Si", "Si", "Si", "Fe", "Fe", "Fe", "Fe", "Fe", "Fe", "Fe", "Fe", "Fe", "Fe", "Fe", "Fe", "Fe", "Si", "Si", "Si", "Si", "Si", "Si", "Si", "Si", "Si", "Si", "Si", "Si", "Si"], "cartesian_positions_angstrom": [[3.647, 8.938, -15.18], [-5.678, 3.568, -15.13], [-6.02, 9.576, -15.103], [0.364, 3.929, -15.095], [-3.672, 10.897, -15.077], [-0.002, 9.943, -15.066], [1.322, 7.61, -15.059], [-7.005, 5.935, -15.063], [-2.336, 8.563, -15.05], [-2.028, 2.616, -15.055], [-3.32, 4.962, -15.043], [-4.664, 7.246, -15.022], [-1.001, 6.282, -15.006], [-7.583, 4.063, -13.982], [-0.174, 2.048, -13.956], [3.198, 7.092, -13.907], [1.861, 9.459, -13.872], [-3.878, 3.111, -13.834], [-1.822, 10.444, -13.834], [0.871, 5.759, -13.797], [-5.171, 5.389, -13.798], [-6.52, 7.773, -13.804], [-4.17, 9.076, -13.796], [-1.468, 4.438, -13.79], [-0.522, 8.126, -13.68], [-2.834, 6.752, -13.626], [1.39, 7.713, -12.329], [0.206, 10.113, -12.253], [0.279, 3.617, -12.292], [-0.839, 6.216, -12.135], [-6.081, 3.707, -12.134], [-0.568, 0.332, -12.149], [-4.858, 7.042, -12.149], [-5.956, 9.63, -12.077], [-2.413, 8.726, -11.979], [-3.161, 4.664, -11.937], [-2.002, 10.687, -10.133], [2.206, 6.927, -10.039], [0.613, 2.282, -9.382], [-5.128, 6.623, -9.344], [-3.877, 1.997, -9.339], [-0.263, 6.403, -9.294], [-4.236, 10.988, -8.816], [-4.387, 4.342, -7.843], [-4.405, 8.61, -7.653], [0.046, 0.264, -7.62], [0.016, 4.287, -7.71], [-0.023, 8.627, -7.75], [-6.537, 4.358, -6.152], [2.179, 4.358, -6.152], [2.179, 8.716, -6.152], [-2.179, 4.358, -6.152], [-2.179, 8.716, -6.152], [-2.179, 10.896, -4.608], [-6.537, 6.537, -4.608], [2.179, 6.537, -4.608], [-2.179, 2.179, -4.608], [-2.179, 6.537, -4.608], [-4.358, 2.179, -3.064], [-4.358, 6.537, -3.064], [-4.358, 10.896, -3.064], [0.0, 2.179, -3.064], [0.0, 6.537, -3.064], [-4.358, 4.358, -1.532], [-4.358, 8.716, -1.532], [0.0, 0.0, -1.532], [0.0, 4.358, -1.532], [0.0, 8.716, -1.532], [-6.537, 4.358, 0.0], [2.179, 4.358, 0.0], [2.179, 8.716, 0.0], [-2.179, 4.358, 0.0], [-2.179, 8.716, 0.0], [-2.179, 10.896, 1.544], [-6.537, 6.537, 1.544], [2.179, 6.537, 1.544], [-2.179, 2.179, 1.544], [-2.179, 6.537, 1.544], [-4.358, 2.179, 3.088], [-4.358, 6.537, 3.088], [-4.358, 10.896, 3.088], [0.0, 2.179, 3.088], [0.0, 6.537, 3.088], [-4.358, 4.358, 4.62], [-4.358, 8.716, 4.62], [0.0, 0.0, 4.62], [0.0, 4.358, 4.62], [0.0, 8.716, 4.62], [-6.537, 4.358, 6.152], [2.179, 4.358, 6.152], [2.179, 8.716, 6.152], [-2.179, 4.358, 6.152], [-2.179, 8.716, 6.152], [-2.232, 10.901, 7.671], [-6.454, 6.533, 7.658], [2.112, 6.537, 7.686], [-2.181, 2.173, 7.67], [-2.177, 6.543, 7.724], [0.063, 2.152, 9.124], [-0.035, 10.874, 9.179], [-4.428, 10.917, 9.211], [-4.344, 6.55, 9.316], [-0.011, 6.566, 9.347], [0.02, 4.264, 10.706], [-0.022, 0.034, 10.73], [-4.338, 4.299, 10.771], [-4.293, 8.793, 10.793], [-0.013, 8.8, 10.876], [-6.605, 3.851, 12.213], [-2.148, 3.764, 12.258], [2.255, 9.506, 12.262], [2.196, 4.497, 12.28], [-2.208, 8.672, 12.448], [-6.478, 6.29, 13.161], [-4.929, 11.583, 14.598], [-1.233, 10.562, 14.629], [1.465, 5.952, 14.638], [-2.243, 6.992, 14.661], [-0.957, 4.562, 14.678], [-4.529, 5.671, 14.713], [0.342, 2.261, 14.735], [-3.561, 9.316, 14.792], [-3.279, 3.264, 14.841], [2.462, 9.566, 14.858], [-6.959, 4.163, 14.868], [0.084, 8.282, 14.894], [-5.891, 8.07, 14.958], [-6.444, 6.102, 16.05], [-0.398, 6.427, 16.162], [-5.099, 3.797, 16.185], [0.628, 10.131, 16.198], [-0.048, 0.425, 16.201], [-1.438, 2.715, 16.214], [-2.781, 5.082, 16.227], [0.935, 4.051, 16.244], [1.954, 7.802, 16.246], [-3.05, 11.149, 16.259], [-4.108, 7.436, 16.263], [-5.444, 9.799, 16.33], [-1.712, 8.781, 16.363], [-0.919, 4.597, 17.524], [0.44, 2.239, 17.534], [-4.614, 5.609, 17.536], [1.414, 5.935, 17.541], [-2.231, 6.919, 17.548], [-1.221, 10.658, 17.55], [-6.926, 4.284, 17.552], [-4.902, 11.65, 17.557], [-3.257, 3.259, 17.555], [0.131, 8.257, 17.567], [2.451, 9.614, 17.57], [-5.945, 7.944, 17.574], [-3.579, 9.298, 17.583], [-4.919, 11.636, 19.891], [2.455, 9.615, 19.9], [0.114, 8.269, 19.901], [-1.229, 10.635, 19.89], [-6.933, 4.261, 19.895], [0.441, 2.233, 19.883], [-0.904, 4.583, 19.878], [-3.25, 3.244, 19.891], [-4.599, 5.591, 19.885], [-5.939, 7.933, 19.9], [1.438, 5.929, 19.884], [-2.24, 6.923, 19.887], [-3.583, 9.288, 19.902], [-0.058, 0.4, 21.266], [-1.403, 2.737, 21.261], [0.611, 10.12, 21.262], [-5.094, 3.756, 21.266], [-6.438, 6.095, 21.273], [0.939, 4.078, 21.252], [-0.397, 6.427, 21.266], [-2.75, 5.084, 21.252], [-4.096, 7.438, 21.254], [-5.428, 9.789, 21.258], [1.955, 7.776, 21.267], [-1.738, 8.784, 21.253], [-3.079, 11.136, 21.273], [-4.916, 11.645, 22.66], [2.463, 9.617, 22.666], [0.117, 8.286, 22.652], [-1.235, 10.635, 22.637], [-6.939, 4.264, 22.675], [0.441, 2.233, 22.657], [-0.901, 4.571, 22.644], [-3.247, 3.244, 22.634], [-4.601, 5.596, 22.65], [-5.937, 7.941, 22.647], [1.454, 5.929, 22.623], [-2.254, 6.937, 22.598], [-3.593, 9.296, 22.652]]}, "structure_relaxed_in_r2scan": {"lattice_angstrom": [[4.358, 8.716, 0.0], [-8.716, 4.358, 0.0], [-5.949, -1.998, 40.126]], "species": ["Si", "Si", "Si", "Si", "Si", "Si", "Si", "Si", "Si", "Si", "Si", "Si", "Si", "Fe", "Fe", "Fe", "Fe", "Fe", "Fe", "Fe", "Fe", "Fe", "Fe", "Fe", "Fe", "Fe", "Al", "Al", "Ga", "Al", "Sb", "Sb", "Al", "Sb", "Sb", "Sb", "Al", "Al", "Sb", "Sb", "Sb", "Sb", "Sb", "Ga", "Ga", "Ga", "Ga", "Ga", "Sb", "Sb", "Sb", "Sb", "Sb", "Al", "Al", "Al", "Al", "Al", "Sb", "Sb", "Sb", "Sb", "Sb", "Ga", "Ga", "Ga", "Ga", "Ga", "Sb", "Sb", "Sb", "Sb", "Sb", "Al", "Al", "Al", "Al", "Al", "Sb", "Sb", "Sb", "Sb", "Sb", "Ga", "Ga", "Ga", "Ga", "Ga", "Sb", "Sb", "Sb", "Sb", "Sb", "Al", "Al", "Al", "Al", "Al", "Sb", "Sb", "Sb", "Sb", "Sb", "Ga", "Ga", "Ga", "Ga", "Ga", "Sb", "Sb", "Sb", "Sb", "Sb", "Al", "Ga", "Al", "Al", "Al", "Al", "Si", "Si", "Al", "Si", "Si", "Si", "Si", "Si", "Fe", "Fe", "Fe", "Fe", "Fe", "Fe", "Fe", "Fe", "Fe", "Fe", "Fe", "Fe", "Fe", "Si", "Si", "Si", "Si", "Si", "Si", "Si", "Si", "Si", "Si", "Si", "Si", "Si", "Si", "Si", "Si", "Si", "Si", "Si", "Si", "Si", "Si", "Si", "Si", "Si", "Si", "Fe", "Fe", "Fe", "Fe", "Fe", "Fe", "Fe", "Fe", "Fe", "Fe", "Fe", "Fe", "Fe", "Si", "Si", "Si", "Si", "Si", "Si", "Si", "Si", "Si", "Si", "Si", "Si", "Si"], "cartesian_positions_angstrom": [[3.649, 8.944, -15.183], [-5.682, 3.564, -15.132], [-6.022, 9.58, -15.116], [0.38, 3.929, -15.111], [-3.644, 10.906, -15.081], [-0.006, 9.935, -15.06], [1.353, 7.612, -15.058], [-7.013, 5.938, -15.066], [-2.333, 8.576, -15.056], [-2.023, 2.618, -15.074], [-3.313, 4.944, -15.053], [-4.668, 7.251, -15.022], [-1.004, 6.274, -15.014], [-7.58, 4.071, -13.967], [-0.176, 2.06, -13.954], [3.225, 7.092, -13.892], [1.872, 9.47, -13.869], [-3.873, 3.098, -13.829], [-1.818, 10.45, -13.807], [0.88, 5.755, -13.825], [-5.169, 5.376, -13.822], [-6.52, 7.78, -13.806], [-4.174, 9.09, -13.809], [-1.456, 4.421, -13.802], [-0.513, 8.124, -13.702], [-2.83, 6.747, -13.65], [1.404, 7.701, -12.352], [0.22, 10.102, -12.246], [0.294, 3.611, -12.263], [-0.834, 6.204, -12.171], [-6.071, 3.717, -12.119], [-0.563, 0.359, -12.144], [-4.863, 7.026, -12.174], [-5.969, 9.614, -12.081], [-2.419, 8.707, -11.988], [-3.149, 4.649, -11.94], [-2.035, 10.668, -10.146], [2.196, 6.895, -10.039], [0.635, 2.286, -9.401], [-5.116, 6.605, -9.358], [-3.898, 2.015, -9.341], [-0.286, 6.42, -9.289], [-4.258, 10.988, -8.801], [-4.394, 4.342, -7.837], [-4.395, 8.602, -7.647], [0.048, 0.281, -7.627], [0.022, 4.286, -7.711], [-0.023, 8.642, -7.745], [-6.537, 4.358, -6.152], [2.179, 4.358, -6.152], [2.179, 8.716, -6.152], [-2.179, 4.358, -6.152], [-2.179, 8.716, -6.152], [-2.179, 10.896, -4.608], [-6.537, 6.537, -4.608], [2.179, 6.537, -4.608], [-2.179, 2.179, -4.608], [-2.179, 6.537, -4.608], [-4.358, 2.179, -3.064], [-4.358, 6.537, -3.064], [-4.358, 10.896, -3.064], [0.0, 2.179, -3.064], [0.0, 6.537, -3.064], [-4.358, 4.358, -1.532], [-4.358, 8.716, -1.532], [0.0, 0.0, -1.532], [0.0, 4.358, -1.532], [0.0, 8.716, -1.532], [-6.537, 4.358, 0.0], [2.179, 4.358, 0.0], [2.179, 8.716, 0.0], [-2.179, 4.358, 0.0], [-2.179, 8.716, 0.0], [-2.179, 10.896, 1.544], [-6.537, 6.537, 1.544], [2.179, 6.537, 1.544], [-2.179, 2.179, 1.544], [-2.179, 6.537, 1.544], [-4.358, 2.179, 3.088], [-4.358, 6.537, 3.088], [-4.358, 10.896, 3.088], [0.0, 2.179, 3.088], [0.0, 6.537, 3.088], [-4.358, 4.358, 4.62], [-4.358, 8.716, 4.62], [0.0, 0.0, 4.62], [0.0, 4.358, 4.62], [0.0, 8.716, 4.62], [-6.537, 4.358, 6.152], [2.179, 4.358, 6.152], [2.179, 8.716, 6.152], [-2.179, 4.358, 6.152], [-2.179, 8.716, 6.152], [-2.227, 10.902, 7.676], [-6.438, 6.534, 7.665], [2.131, 6.531, 7.69], [-2.174, 2.175, 7.668], [-2.172, 6.543, 7.732], [0.075, 2.159, 9.106], [-0.024, 10.904, 9.164], [-4.418, 10.912, 9.218], [-4.333, 6.558, 9.322], [0.005, 6.563, 9.32], [-0.001, 4.256, 10.698], [0.004, 0.049, 10.706], [-4.334, 4.314, 10.785], [-4.252, 8.795, 10.823], [0.02, 8.808, 10.822], [-6.603, 3.788, 12.192], [-2.164, 3.719, 12.266], [2.279, 9.399, 12.256], [2.198, 4.507, 12.3], [-2.11, 8.684, 12.475], [-6.48, 6.255, 13.176], [-4.952, 11.624, 14.481], [-1.237, 10.549, 14.654], [1.464, 5.964, 14.654], [-2.237, 6.972, 14.652], [-0.938, 4.567, 14.663], [-4.506, 5.656, 14.704], [0.324, 2.259, 14.727], [-3.594, 9.324, 14.776], [-3.284, 3.255, 14.83], [2.442, 9.583, 14.864], [-6.992, 4.144, 14.851], [0.066, 8.278, 14.84], [-5.892, 8.09, 14.938], [-6.442, 6.108, 16.004], [-0.397, 6.428, 16.197], [-5.102, 3.791, 16.176], [0.609, 10.135, 16.22], [-0.061, 0.425, 16.204], [-1.434, 2.722, 16.217], [-2.778, 5.079, 16.23], [0.937, 4.051, 16.246], [1.939, 7.812, 16.258], [-3.073, 11.149, 16.276], [-4.112, 7.436, 16.253], [-5.445, 9.805, 16.326], [-1.733, 8.771, 16.348], [-0.916, 4.594, 17.534], [0.443, 2.234, 17.53], [-4.614, 5.604, 17.525], [1.411, 5.938, 17.546], [-2.232, 6.915, 17.55], [-1.241, 10.64, 17.553], [-6.936, 4.282, 17.549], [-4.921, 11.657, 17.557], [-3.267, 3.261, 17.558], [0.106, 8.261, 17.567], [2.436, 9.624, 17.58], [-5.942, 7.937, 17.567], [-3.593, 9.295, 17.58], [-4.928, 11.646, 19.905], [2.45, 9.626, 19.917], [0.104, 8.277, 19.912], [-1.238, 10.64, 19.901], [-6.938, 4.268, 19.905], [0.438, 2.236, 19.893], [-0.906, 4.589, 19.889], [-3.258, 3.252, 19.904], [-4.602, 5.598, 19.893], [-5.94, 7.941, 19.909], [1.437, 5.937, 19.897], [-2.248, 6.933, 19.895], [-3.59, 9.291, 19.912], [-0.063, 0.407, 21.285], [-1.406, 2.745, 21.277], [0.605, 10.127, 21.279], [-5.099, 3.763, 21.282], [-6.441, 6.101, 21.286], [0.938, 4.081, 21.266], [-0.402, 6.433, 21.282], [-2.752, 5.092, 21.272], [-4.101, 7.442, 21.271], [-5.433, 9.795, 21.277], [1.949, 7.782, 21.285], [-1.746, 8.788, 21.272], [-3.085, 11.14, 21.284], [-4.923, 11.646, 22.698], [2.455, 9.622, 22.71], [0.107, 8.287, 22.693], [-1.241, 10.635, 22.674], [-6.942, 4.264, 22.715], [0.435, 2.241, 22.695], [-0.9, 4.58, 22.681], [-3.246, 3.248, 22.67], [-4.602, 5.599, 22.693], [-5.94, 7.943, 22.692], [1.444, 5.93, 22.661], [-2.256, 6.941, 22.638], [-3.599, 9.296, 22.689]]}}, {"contact_face": "(001)", "contact_strains_percent": [0.7, 0.7], "area_angstrom2": 95.0, "formula": "Al25Fe39Ga26Sb46Si66", "electron_barrier_eV": 0.66, "hole_barrier_eV": 0.19, "interface_energy_J_per_m2": 1.28, "rough_electron_barriers_at_the_semiconductors_upper_and_lower_faces_from_the_field_in_its_middle_eV": [0.34, 0.98], "k_mesh": [4, 4, 1], "largest_force_eV_per_angstrom": 0.064, "relaxation_settled": true, "thickest_mixed_layer_angstrom": 0.0, "contact_atoms": 105, "contact_atoms_over_3.6_angstrom_from_the_semiconductors": 54, "structure_from_the_learned_potential": {"lattice_angstrom": [[4.358, 8.716, 0.0], [-8.716, 4.358, 0.0], [-3.825, -2.635, 42.679]], "species": ["Si", "Si", "Si", "Si", "Si", "Si", "Si", "Si", "Si", "Si", "Si", "Si", "Si", "Fe", "Fe", "Fe", "Fe", "Fe", "Fe", "Fe", "Fe", "Fe", "Fe", "Fe", "Fe", "Fe", "Si", "Si", "Si", "Si", "Si", "Si", "Si", "Si", "Ga", "Al", "Ga", "Ga", "Ga", "Ga", "Ga", "Sb", "Sb", "Al", "Sb", "Sb", "Al", "Sb", "Al", "Al", "Sb", "Sb", "Sb", "Sb", "Sb", "Ga", "Ga", "Ga", "Ga", "Ga", "Sb", "Sb", "Sb", "Sb", "Sb", "Al", "Al", "Al", "Al", "Al", "Sb", "Sb", "Sb", "Sb", "Sb", "Ga", "Ga", "Ga", "Ga", "Ga", "Sb", "Sb", "Sb", "Sb", "Sb", "Al", "Al", "Al", "Al", "Al", "Sb", "Sb", "Sb", "Sb", "Sb", "Ga", "Ga", "Ga", "Ga", "Ga", "Sb", "Sb", "Sb", "Sb", "Sb", "Al", "Al", "Al", "Al", "Al", "Sb", "Sb", "Sb", "Sb", "Sb", "Ga", "Ga", "Ga", "Ga", "Ga", "Sb", "Sb", "Sb", "Sb", "Sb", "Sb", "Al", "Al", "Al", "Al", "Al", "Si", "Si", "Si", "Si", "Si", "Si", "Fe", "Fe", "Fe", "Fe", "Fe", "Fe", "Fe", "Fe", "Fe", "Fe", "Fe", "Fe", "Fe", "Si", "Si", "Si", "Si", "Si", "Si", "Si", "Si", "Si", "Si", "Si", "Si", "Si", "Si", "Si", "Si", "Si", "Si", "Si", "Si", "Si", "Si", "Si", "Si", "Si", "Si", "Fe", "Fe", "Fe", "Fe", "Fe", "Fe", "Fe", "Fe", "Fe", "Fe", "Fe", "Fe", "Fe", "Si", "Si", "Si", "Si", "Si", "Si", "Si", "Si", "Si", "Si", "Si", "Si", "Si"], "cartesian_positions_angstrom": [[0.129, 1.64, -17.814], [-2.539, 1.303, -17.816], [-0.866, 9.681, -17.811], [-5.883, 6.333, -17.799], [-0.549, 6.986, -17.8], [-5.549, 3.63, -17.791], [-3.242, 6.643, -17.784], [-3.883, 12.01, -17.777], [-3.586, 9.351, -17.774], [2.161, 7.293, -17.766], [-2.889, 3.982, -17.769], [-0.208, 4.339, -17.763], [-6.23, 9.041, -17.749], [0.638, 8.506, -16.55], [3.328, 8.853, -16.527], [-2.068, 8.16, -16.523], [-7.052, 4.835, -16.524], [-2.352, 10.847, -16.517], [1.312, 3.148, -16.491], [-1.379, 2.793, -16.484], [-1.724, 5.505, -16.474], [-4.739, 7.817, -16.416], [-4.41, 5.14, -16.415], [-5.054, 10.512, -16.392], [-4.041, 2.458, -16.405], [0.951, 5.836, -16.373], [0.131, 1.629, -15.13], [-0.861, 9.659, -15.121], [-5.942, 6.342, -15.103], [-2.528, 1.268, -15.084], [-6.264, 8.986, -15.047], [-0.584, 7.044, -15.044], [-5.608, 3.603, -15.027], [-3.208, 6.656, -15.029], [2.173, 7.35, -14.839], [-0.227, 4.287, -14.841], [-2.896, 3.947, -14.798], [-3.526, 9.364, -14.785], [-3.869, 12.094, -14.738], [-0.653, 8.435, -13.006], [-6.66, 3.591, -12.758], [1.884, 8.958, -12.642], [-6.13, 6.15, -12.579], [-3.462, 6.313, -12.47], [-1.698, 4.328, -12.416], [-3.097, 8.895, -12.182], [-2.127, 2.238, -10.815], [2.19, 5.846, -10.756], [-2.255, 10.955, -10.706], [-6.464, 7.491, -10.29], [-4.345, 2.162, -9.271], [-4.137, 6.568, -9.341], [-0.25, 6.476, -9.394], [-0.014, 2.228, -9.19], [-4.342, 10.895, -9.047], [-4.366, 4.426, -7.755], [-4.325, 8.609, -7.663], [-0.016, 0.071, -7.644], [-0.036, 4.461, -7.697], [0.025, 8.6, -7.772], [-6.537, 4.358, -6.152], [2.179, 4.358, -6.152], [2.179, 8.716, -6.152], [-2.179, 4.358, -6.152], [-2.179, 8.716, -6.152], [-2.179, 10.896, -4.608], [-6.537, 6.537, -4.608], [2.179, 6.537, -4.608], [-2.179, 2.179, -4.608], [-2.179, 6.537, -4.608], [-4.358, 2.179, -3.064], [-4.358, 6.537, -3.064], [-4.358, 10.896, -3.064], [0.0, 2.179, -3.064], [0.0, 6.537, -3.064], [-4.358, 4.358, -1.532], [-4.358, 8.716, -1.532], [0.0, 0.0, -1.532], [0.0, 4.358, -1.532], [0.0, 8.716, -1.532], [-6.537, 4.358, 0.0], [2.179, 4.358, 0.0], [2.179, 8.716, 0.0], [-2.179, 4.358, 0.0], [-2.179, 8.716, 0.0], [-2.179, 10.896, 1.544], [-6.537, 6.537, 1.544], [2.179, 6.537, 1.544], [-2.179, 2.179, 1.544], [-2.179, 6.537, 1.544], [-4.358, 2.179, 3.088], [-4.358, 6.537, 3.088], [-4.358, 10.896, 3.088], [0.0, 2.179, 3.088], [0.0, 6.537, 3.088], [-4.358, 4.358, 4.62], [-4.358, 8.716, 4.62], [0.0, 0.0, 4.62], [0.0, 4.358, 4.62], [0.0, 8.716, 4.62], [-6.537, 4.358, 6.152], [2.179, 4.358, 6.152], [2.179, 8.716, 6.152], [-2.179, 4.358, 6.152], [-2.179, 8.716, 6.152], [-2.089, 10.893, 7.678], [-6.525, 6.524, 7.701], [2.181, 6.54, 7.671], [-2.202, 2.191, 7.709], [-2.266, 6.536, 7.67], [-0.06, 6.548, 9.135], [-4.3, 10.879, 9.149], [-0.001, 2.182, 9.222], [-4.382, 6.47, 9.326], [-4.341, 2.238, 9.351], [0.032, 4.419, 10.706], [-4.347, 8.729, 10.72], [-0.073, 8.68, 10.728], [-4.34, 13.028, 10.713], [-4.342, 4.369, 11.061], [2.16, 7.938, 12.134], [-2.226, 8.702, 12.244], [2.175, 5.046, 12.254], [-1.96, 3.885, 12.324], [-6.698, 4.888, 12.352], [0.304, 10.617, 14.378], [-7.257, 6.664, 14.543], [-2.054, 7.371, 14.562], [-1.31, 2.098, 14.576], [-2.419, 10.056, 14.584], [3.31, 8.072, 14.598], [1.081, 5.007, 14.746], [-1.806, 4.701, 14.791], [-5.051, 9.695, 14.791], [0.694, 7.738, 14.81], [-6.94, 4.043, 14.812], [-4.693, 6.962, 14.897], [-0.473, 6.188, 16.03], [-0.128, 3.574, 16.064], [-3.891, 11.251, 16.082], [0.177, 0.848, 16.087], [-0.838, 8.88, 16.166], [2.161, 6.53, 16.169], [1.817, 9.237, 16.179], [-3.153, 5.888, 16.193], [-3.548, 8.57, 16.195], [-5.579, 2.861, 16.198], [-6.193, 8.248, 16.206], [-2.813, 3.211, 16.242], [-5.88, 5.546, 16.255], [3.351, 8.085, 17.433], [-1.994, 7.384, 17.44], [-1.312, 2.038, 17.436], [-4.355, 4.361, 17.444], [-2.354, 10.084, 17.448], [-7.399, 6.713, 17.452], [0.659, 7.726, 17.468], [-1.636, 4.712, 17.473], [0.988, 5.048, 17.479], [0.317, 10.414, 17.476], [-7.079, 4.029, 17.482], [-5.019, 9.758, 17.491], [-4.677, 7.047, 17.51], [-1.332, 2.019, 19.79], [-1.664, 4.704, 19.809], [-7.057, 4.028, 19.812], [-7.389, 6.715, 19.801], [0.995, 5.037, 19.815], [0.665, 7.714, 19.809], [0.331, 10.397, 19.803], [-4.36, 4.363, 19.791], [-4.694, 7.049, 19.823], [-5.033, 9.739, 19.815], [3.351, 8.058, 19.791], [-2.003, 7.379, 19.794], [-2.353, 10.069, 19.795], [-0.169, 3.526, 21.186], [-0.503, 6.209, 21.192], [-5.873, 5.539, 21.181], [-6.206, 8.223, 21.185], [2.178, 6.548, 21.182], [1.844, 9.232, 21.183], [-2.847, 3.192, 21.172], [-3.182, 5.873, 21.184], [-3.519, 8.561, 21.172], [-3.86, 11.241, 21.185], [0.162, 0.848, 21.184], [-0.841, 8.895, 21.179], [-5.536, 2.856, 21.183], [-1.345, 2.028, 22.567], [-1.676, 4.69, 22.565], [-7.047, 4.031, 22.555], [-7.388, 6.714, 22.562], [1.004, 5.033, 22.564], [0.67, 7.73, 22.543], [0.336, 10.411, 22.562], [-4.357, 4.36, 22.544], [-4.694, 7.053, 22.54], [-5.022, 9.733, 22.551], [3.354, 8.062, 22.548], [-2.015, 7.393, 22.541], [-2.35, 10.069, 22.562]]}, "structure_relaxed_in_r2scan": {"lattice_angstrom": [[4.358, 8.716, 0.0], [-8.716, 4.358, 0.0], [-3.821, -2.621, 42.729]], "species": ["Si", "Si", "Si", "Si", "Si", "Si", "Si", "Si", "Si", "Si", "Si", "Si", "Si", "Fe", "Fe", "Fe", "Fe", "Fe", "Fe", "Fe", "Fe", "Fe", "Fe", "Fe", "Fe", "Fe", "Si", "Si", "Si", "Si", "Si", "Si", "Si", "Si", "Ga", "Al", "Ga", "Ga", "Ga", "Ga", "Ga", "Sb", "Sb", "Al", "Sb", "Sb", "Al", "Sb", "Al", "Al", "Sb", "Sb", "Sb", "Sb", "Sb", "Ga", "Ga", "Ga", "Ga", "Ga", "Sb", "Sb", "Sb", "Sb", "Sb", "Al", "Al", "Al", "Al", "Al", "Sb", "Sb", "Sb", "Sb", "Sb", "Ga", "Ga", "Ga", "Ga", "Ga", "Sb", "Sb", "Sb", "Sb", "Sb", "Al", "Al", "Al", "Al", "Al", "Sb", "Sb", "Sb", "Sb", "Sb", "Ga", "Ga", "Ga", "Ga", "Ga", "Sb", "Sb", "Sb", "Sb", "Sb", "Al", "Al", "Al", "Al", "Al", "Sb", "Sb", "Sb", "Sb", "Sb", "Ga", "Ga", "Ga", "Ga", "Ga", "Sb", "Sb", "Sb", "Sb", "Sb", "Sb", "Al", "Al", "Al", "Al", "Al", "Si", "Si", "Si", "Si", "Si", "Si", "Fe", "Fe", "Fe", "Fe", "Fe", "Fe", "Fe", "Fe", "Fe", "Fe", "Fe", "Fe", "Fe", "Si", "Si", "Si", "Si", "Si", "Si", "Si", "Si", "Si", "Si", "Si", "Si", "Si", "Si", "Si", "Si", "Si", "Si", "Si", "Si", "Si", "Si", "Si", "Si", "Si", "Si", "Fe", "Fe", "Fe", "Fe", "Fe", "Fe", "Fe", "Fe", "Fe", "Fe", "Fe", "Fe", "Fe", "Si", "Si", "Si", "Si", "Si", "Si", "Si", "Si", "Si", "Si", "Si", "Si", "Si"], "cartesian_positions_angstrom": [[0.124, 1.625, -17.823], [-2.547, 1.294, -17.821], [-0.873, 9.683, -17.803], [-5.889, 6.322, -17.808], [-0.554, 6.98, -17.798], [-5.556, 3.63, -17.789], [-3.23, 6.63, -17.786], [-3.885, 12.014, -17.778], [-3.58, 9.351, -17.779], [2.146, 7.294, -17.783], [-2.892, 3.982, -17.781], [-0.206, 4.334, -17.774], [-6.239, 9.036, -17.768], [0.628, 8.504, -16.53], [3.316, 8.856, -16.54], [-2.059, 8.153, -16.518], [-7.056, 4.833, -16.519], [-2.355, 10.841, -16.494], [1.305, 3.138, -16.514], [-1.376, 2.788, -16.52], [-1.718, 5.492, -16.469], [-4.74, 7.805, -16.445], [-4.408, 5.14, -16.414], [-5.065, 10.508, -16.437], [-4.046, 2.45, -16.433], [0.946, 5.831, -16.4], [0.121, 1.617, -15.118], [-0.869, 9.666, -15.096], [-5.952, 6.338, -15.101], [-2.522, 1.263, -15.083], [-6.265, 8.982, -15.071], [-0.605, 7.03, -15.037], [-5.594, 3.595, -15.011], [-3.203, 6.646, -15.014], [2.169, 7.345, -14.868], [-0.211, 4.265, -14.827], [-2.902, 3.946, -14.824], [-3.557, 9.366, -14.78], [-3.886, 12.111, -14.719], [-0.655, 8.42, -12.994], [-6.658, 3.612, -12.758], [1.918, 8.897, -12.632], [-6.099, 6.173, -12.568], [-3.436, 6.302, -12.475], [-1.689, 4.285, -12.451], [-3.114, 8.898, -12.175], [-2.136, 2.231, -10.767], [2.19, 5.891, -10.757], [-2.242, 10.979, -10.701], [-6.471, 7.529, -10.274], [-4.349, 2.17, -9.242], [-4.151, 6.574, -9.324], [-0.25, 6.493, -9.381], [-0.003, 2.231, -9.181], [-4.336, 10.901, -9.05], [-4.368, 4.435, -7.73], [-4.32, 8.632, -7.654], [-0.011, 0.066, -7.637], [-0.034, 4.47, -7.683], [0.024, 8.609, -7.752], [-6.537, 4.358, -6.152], [2.179, 4.358, -6.152], [2.179, 8.716, -6.152], [-2.179, 4.358, -6.152], [-2.179, 8.716, -6.152], [-2.179, 10.896, -4.608], [-6.537, 6.537, -4.608], [2.179, 6.537, -4.608], [-2.179, 2.179, -4.608], [-2.179, 6.537, -4.608], [-4.358, 2.179, -3.064], [-4.358, 6.537, -3.064], [-4.358, 10.896, -3.064], [0.0, 2.179, -3.064], [0.0, 6.537, -3.064], [-4.358, 4.358, -1.532], [-4.358, 8.716, -1.532], [0.0, 0.0, -1.532], [0.0, 4.358, -1.532], [0.0, 8.716, -1.532], [-6.537, 4.358, 0.0], [2.179, 4.358, 0.0], [2.179, 8.716, 0.0], [-2.179, 4.358, 0.0], [-2.179, 8.716, 0.0], [-2.179, 10.896, 1.544], [-6.537, 6.537, 1.544], [2.179, 6.537, 1.544], [-2.179, 2.179, 1.544], [-2.179, 6.537, 1.544], [-4.358, 2.179, 3.088], [-4.358, 6.537, 3.088], [-4.358, 10.896, 3.088], [0.0, 2.179, 3.088], [0.0, 6.537, 3.088], [-4.358, 4.358, 4.62], [-4.358, 8.716, 4.62], [0.0, 0.0, 4.62], [0.0, 4.358, 4.62], [0.0, 8.716, 4.62], [-6.537, 4.358, 6.152], [2.179, 4.358, 6.152], [2.179, 8.716, 6.152], [-2.179, 4.358, 6.152], [-2.179, 8.716, 6.152], [-2.09, 10.894, 7.678], [-6.526, 6.517, 7.702], [2.186, 6.542, 7.672], [-2.192, 2.195, 7.711], [-2.252, 6.537, 7.67], [-0.05, 6.548, 9.138], [-4.295, 10.881, 9.142], [0.002, 2.188, 9.226], [-4.374, 6.467, 9.313], [-4.336, 2.23, 9.35], [0.081, 4.419, 10.708], [-4.354, 8.726, 10.695], [-0.082, 8.676, 10.722], [-4.346, 13.03, 10.702], [-4.327, 4.361, 11.034], [2.134, 7.957, 12.158], [-2.239, 8.696, 12.256], [2.235, 5.069, 12.262], [-1.93, 3.866, 12.326], [-6.695, 4.93, 12.35], [0.299, 10.626, 14.318], [-7.253, 6.689, 14.551], [-2.053, 7.358, 14.558], [-1.314, 2.086, 14.571], [-2.437, 10.07, 14.579], [3.321, 8.066, 14.61], [1.053, 5.015, 14.742], [-1.805, 4.692, 14.784], [-5.056, 9.689, 14.749], [0.692, 7.737, 14.787], [-6.943, 4.035, 14.797], [-4.705, 6.978, 14.888], [-0.488, 6.189, 16.055], [-0.138, 3.57, 16.078], [-3.892, 11.252, 16.103], [0.184, 0.852, 16.078], [-0.835, 8.882, 16.142], [2.155, 6.522, 16.152], [1.811, 9.239, 16.18], [-3.162, 5.901, 16.186], [-3.559, 8.568, 16.176], [-5.569, 2.848, 16.179], [-6.195, 8.244, 16.215], [-2.825, 3.201, 16.215], [-5.88, 5.543, 16.232], [3.343, 8.086, 17.43], [-2.0, 7.386, 17.438], [-1.319, 2.038, 17.429], [-4.355, 4.36, 17.43], [-2.359, 10.081, 17.442], [-7.392, 6.7, 17.448], [0.654, 7.72, 17.464], [-1.651, 4.699, 17.475], [0.98, 5.044, 17.482], [0.316, 10.405, 17.468], [-7.075, 4.018, 17.479], [-5.024, 9.754, 17.489], [-4.686, 7.047, 17.507], [-1.333, 2.023, 19.796], [-1.67, 4.709, 19.818], [-7.052, 4.031, 19.819], [-7.385, 6.718, 19.809], [0.994, 5.04, 19.824], [0.662, 7.716, 19.814], [0.327, 10.402, 19.809], [-4.363, 4.369, 19.793], [-4.693, 7.051, 19.831], [-5.031, 9.743, 19.822], [3.349, 8.061, 19.797], [-2.006, 7.384, 19.802], [-2.355, 10.074, 19.802], [-0.17, 3.53, 21.206], [-0.507, 6.214, 21.211], [-5.874, 5.542, 21.2], [-6.206, 8.227, 21.201], [2.175, 6.55, 21.199], [1.843, 9.234, 21.194], [-2.851, 3.195, 21.182], [-3.189, 5.875, 21.205], [-3.521, 8.563, 21.191], [-3.86, 11.244, 21.203], [0.162, 0.85, 21.202], [-0.842, 8.899, 21.194], [-5.536, 2.861, 21.2], [-1.347, 2.028, 22.593], [-1.683, 4.693, 22.593], [-7.047, 4.03, 22.59], [-7.386, 6.716, 22.595], [1.003, 5.038, 22.597], [0.667, 7.729, 22.574], [0.335, 10.411, 22.592], [-4.36, 4.362, 22.581], [-4.698, 7.056, 22.581], [-5.025, 9.734, 22.588], [3.354, 8.058, 22.578], [-2.019, 7.391, 22.573], [-2.35, 10.071, 22.591]]}}, {"contact_face": "(001)", "contact_strains_percent": [2.7, 2.7], "area_angstrom2": 38.0, "formula": "Al9Fe20Ga9Sb18Si30", "electron_barrier_eV": 0.32, "hole_barrier_eV": 0.53, "interface_energy_J_per_m2": 1.59, "k_mesh": [4, 4, 1], "largest_force_eV_per_angstrom": 0.072, "relaxation_settled": true, "thickest_mixed_layer_angstrom": 0.0, "contact_atoms": 50, "contact_atoms_over_3.6_angstrom_from_the_semiconductors": 32, "structure_from_the_learned_potential": {"lattice_angstrom": [[4.358, 4.358, 0.0], [-4.358, 4.358, 0.0], [-1.353, 0.393, 42.238]], "species": ["Si", "Si", "Si", "Si", "Si", "Fe", "Fe", "Fe", "Fe", "Fe", "Al", "Ga", "Sb", "Sb", "Al", "Sb", "Sb", "Ga", "Ga", "Sb", "Sb", "Al", "Al", "Sb", "Sb", "Ga", "Ga", "Sb", "Sb", "Al", "Al", "Sb", "Sb", "Ga", "Ga", "Sb", "Sb", "Al", "Al", "Sb", "Sb", "Ga", "Sb", "Sb", "Ga", "Al", "Fe", "Fe", "Fe", "Fe", "Fe", "Si", "Si", "Si", "Si", "Si", "Si", "Si", "Si", "Si", "Si", "Fe", "Fe", "Fe", "Fe", "Fe", "Si", "Si", "Si", "Si", "Si", "Si", "Si", "Si", "Si", "Si", "Fe", "Fe", "Fe", "Fe", "Fe", "Si", "Si", "Si", "Si", "Si"], "cartesian_positions_angstrom": [[-1.676, 3.515, -14.941], [1.763, 5.224, -14.939], [0.89, 2.652, -14.928], [-0.803, 6.076, -14.917], [-4.322, 4.367, -14.871], [2.636, 3.463, -13.73], [0.941, 6.954, -13.724], [-2.554, 5.264, -13.728], [-0.862, 1.785, -13.716], [0.042, 4.363, -13.538], [-0.74, 6.332, -12.134], [0.807, 2.319, -12.085], [-1.917, 3.699, -11.952], [1.986, 4.998, -11.945], [-2.149, 2.176, -9.763], [-0.342, 6.543, -9.271], [0.395, 2.176, -9.244], [-0.001, -0.004, -7.703], [-0.001, 4.366, -7.715], [2.179, 4.358, -6.152], [-2.179, 4.358, -6.152], [2.179, 2.179, -4.608], [2.179, 6.537, -4.608], [0.0, 6.537, -3.064], [0.0, 2.179, -3.064], [0.0, 0.0, -1.532], [0.0, 4.358, -1.532], [2.179, 4.358, 0.0], [-2.179, 4.358, 0.0], [2.179, 2.179, 1.544], [2.179, 6.537, 1.544], [0.0, 6.537, 3.088], [0.0, 2.179, 3.088], [0.0, 0.0, 4.62], [0.0, 4.358, 4.62], [2.179, 4.358, 6.152], [-2.179, 4.358, 6.152], [2.174, 2.18, 7.698], [2.183, 6.538, 7.704], [-0.003, 6.134, 9.239], [0.003, 2.531, 9.264], [-0.013, 8.686, 9.719], [2.823, 4.566, 11.93], [-2.85, 4.11, 11.933], [0.138, 5.745, 12.067], [-0.213, 2.936, 12.114], [2.177, 6.508, 13.52], [-0.403, 7.411, 13.697], [0.406, 1.251, 13.7], [-1.28, 4.748, 13.708], [1.276, 3.914, 13.711], [-2.181, 6.515, 14.848], [-0.468, 2.997, 14.895], [0.463, 5.664, 14.906], [3.036, 4.788, 14.918], [-3.032, 3.872, 14.918], [-2.18, 6.506, 17.207], [-3.046, 3.882, 17.246], [0.442, 5.641, 17.239], [-0.446, 3.013, 17.234], [3.044, 4.77, 17.246], [0.435, 1.277, 18.602], [-0.438, 7.377, 18.604], [-1.309, 4.763, 18.602], [2.178, 6.505, 18.627], [1.306, 3.89, 18.599], [-2.182, 6.51, 19.944], [-3.055, 3.898, 19.949], [0.432, 5.634, 19.949], [-0.432, 3.023, 19.948], [3.051, 4.761, 19.952], [-2.185, 6.506, 22.266], [-3.058, 3.887, 22.268], [0.436, 5.631, 22.268], [-0.434, 3.012, 22.268], [3.048, 4.757, 22.274], [0.432, 1.272, 23.622], [-0.441, 7.373, 23.619], [-1.311, 4.758, 23.594], [2.176, 6.501, 23.614], [1.305, 3.886, 23.622], [-2.177, 6.495, 24.983], [-3.047, 3.894, 24.971], [0.423, 5.628, 24.972], [-0.448, 3.026, 24.978], [3.046, 4.762, 25.01]]}, "structure_relaxed_in_r2scan": {"lattice_angstrom": [[4.358, 4.358, 0.0], [-4.358, 4.358, 0.0], [-1.348, 0.396, 42.339]], "species": ["Si", "Si", "Si", "Si", "Si", "Fe", "Fe", "Fe", "Fe", "Fe", "Al", "Ga", "Sb", "Sb", "Al", "Sb", "Sb", "Ga", "Ga", "Sb", "Sb", "Al", "Al", "Sb", "Sb", "Ga", "Ga", "Sb", "Sb", "Al", "Al", "Sb", "Sb", "Ga", "Ga", "Sb", "Sb", "Al", "Al", "Sb", "Sb", "Ga", "Sb", "Sb", "Ga", "Al", "Fe", "Fe", "Fe", "Fe", "Fe", "Si", "Si", "Si", "Si", "Si", "Si", "Si", "Si", "Si", "Si", "Fe", "Fe", "Fe", "Fe", "Fe", "Si", "Si", "Si", "Si", "Si", "Si", "Si", "Si", "Si", "Si", "Fe", "Fe", "Fe", "Fe", "Fe", "Si", "Si", "Si", "Si", "Si"], "cartesian_positions_angstrom": [[-1.687, 3.514, -14.954], [1.765, 5.223, -14.955], [0.88, 2.642, -14.94], [-0.804, 6.085, -14.923], [-4.325, 4.365, -14.889], [2.624, 3.47, -13.752], [0.949, 6.951, -13.714], [-2.552, 5.26, -13.741], [-0.873, 1.786, -13.706], [0.04, 4.363, -13.526], [-0.748, 6.357, -12.124], [0.803, 2.3, -12.072], [-1.939, 3.718, -11.944], [2.004, 4.982, -11.941], [-2.149, 2.174, -9.759], [-0.334, 6.554, -9.245], [0.389, 2.167, -9.218], [0.001, -0.004, -7.678], [0.001, 4.366, -7.706], [2.179, 4.358, -6.152], [-2.179, 4.358, -6.152], [2.179, 2.179, -4.608], [2.179, 6.537, -4.608], [0.0, 6.537, -3.064], [0.0, 2.179, -3.064], [0.0, 0.0, -1.532], [0.0, 4.358, -1.532], [2.179, 4.358, 0.0], [-2.179, 4.358, 0.0], [2.179, 2.179, 1.544], [2.179, 6.537, 1.544], [0.0, 6.537, 3.088], [0.0, 2.179, 3.088], [0.0, 0.0, 4.62], [0.0, 4.358, 4.62], [2.179, 4.358, 6.152], [-2.179, 4.358, 6.152], [2.174, 2.178, 7.683], [2.188, 6.537, 7.695], [-0.007, 6.13, 9.208], [0.011, 2.543, 9.238], [-0.014, 8.692, 9.684], [2.806, 4.535, 11.895], [-2.835, 4.134, 11.898], [0.119, 5.74, 12.02], [-0.196, 2.936, 12.073], [2.173, 6.505, 13.464], [-0.403, 7.413, 13.649], [0.403, 1.242, 13.657], [-1.282, 4.74, 13.689], [1.276, 3.921, 13.695], [-2.182, 6.512, 14.831], [-0.468, 2.988, 14.866], [0.461, 5.667, 14.884], [3.034, 4.778, 14.892], [-3.033, 3.875, 14.892], [-2.182, 6.507, 17.209], [-3.046, 3.885, 17.244], [0.437, 5.642, 17.236], [-0.445, 3.014, 17.23], [3.042, 4.771, 17.243], [0.431, 1.279, 18.607], [-0.437, 7.378, 18.608], [-1.311, 4.763, 18.61], [2.176, 6.506, 18.636], [1.305, 3.892, 18.605], [-2.182, 6.508, 19.961], [-3.057, 3.896, 19.966], [0.43, 5.631, 19.966], [-0.434, 3.022, 19.966], [3.05, 4.759, 19.969], [-2.186, 6.509, 22.301], [-3.06, 3.889, 22.302], [0.435, 5.635, 22.302], [-0.435, 3.014, 22.302], [3.047, 4.76, 22.309], [0.433, 1.274, 23.662], [-0.442, 7.375, 23.662], [-1.311, 4.762, 23.635], [2.176, 6.506, 23.658], [1.303, 3.89, 23.664], [-2.178, 6.5, 25.045], [-3.047, 3.896, 25.029], [0.425, 5.627, 25.029], [-0.446, 3.02, 25.038], [3.047, 4.761, 25.064]]}}], "notes_on_the_results": {"notes": ["at hole barriers under −0.03 eV the Fermi level is inside r²SCAN's own valence band, whose holes may hold the barrier up", "the search could add or remove atoms at the chemical potentials given, as if from a reservoir, and the interface energy includes what that gained; had the two crystals been their only source, with pure elements left over or the alloy's proportions shifted, the same cells would give 1.78 J/m², or less if those elements reacted in turn", "along (001) this ordered alloy is a stack of pure planes, and the search tried only three of each face's four endings, so which parent compound's layer meets the contact, and a surplus of up to a plane, may come from that limit or from only a slight preference"]}, "run_times": ["structure search with the learned potential PET-MAD, 3 runs (86 to 202 atoms): 726 to 1,609 s each on 16 vCPUs (AMD EPYC).", "r²SCAN relaxation in our DFT code, 3 runs (86 to 202 atoms): 73 to 320 s each on 16 vCPUs (AMD EPYC).", "r²SCAN single point in our DFT code (192 atoms): 992 s on 60 vCPUs (Intel Xeon).", "r²SCAN single point in our DFT code (202 atoms): 250 s on 60 vCPUs (Intel Xeon).", "r²SCAN single point in our DFT code (86 atoms): 73 s on 16 vCPUs (Intel Xeon)."]}